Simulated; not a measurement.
{"formula": "Sr2CuInO3S", "space_group": "P4/nmm", "property": "Seebeck coefficient against doping and temperature", "of": {"carriers": "holes"}, "method": {"name": "Boltzmann equation at a constant relaxation time, on r²SCAN's bands with spin–orbit coupling", "program": "The DFT code and BoltzTraP2 26.3.1", "known_error": "In our only tests with gaps over 1 eV in r²SCAN, on three oxides and TiCoSb, whose gaps reach 2.2 eV, it fell short of all 14 measured coefficients, typically by a third. Our checks add no k-points between the lines that a note describes, so a value can occasionally be off by several times what they show, above all where many bands cross near an edge, as in a supercell."}, "notes": ["Each mass is that of one parabolic band with as many holes and the same conductivity or Seebeck coefficient.", "While one sign of carrier conducts, the coefficient depends on how the relaxation time changes with energy, and not on its length. The second set of values has scattering in proportion to the density of states, which in doped crystals missed measurements by more, nearly always falling short, and sometimes had the wrong sign.", "The highest power factor is sought among the dopings of 10¹⁷ to 10²¹ per cm³ that give the coefficient the carriers' own sign, and leave the Fermi level within 0.5 eV of the gap.", "Doping only moves the Fermi level in the static crystal's bands, which is crude at 10²¹ per cm³. Phonon drag and polarons are left out, and whether the crystal can be so doped or so heated isn't calculated.", "The remaining notes are on the crystal's structure and ground state.", "r²SCAN puts Cu's and Ag's filled d levels too high, so such a compound's gap is typically 0.8 to 1.5 eV too narrow, and can close."], "caution": "Some of these results are doubtful; see the notes after them.", "structure": {"origin_choice": 2, "cell": {"a": 4.09, "c": 15.518}, "sites": [["Sr", "2c", 0.25, 0.25, 0.1767], ["Sr", "2c", 0.25, 0.25, 0.4132], ["Cu", "2a", 0.75, 0.25, 0], ["In", "2c", 0.25, 0.25, 0.6998], ["O", "2c", 0.25, 0.25, 0.5651], ["O", "4f", 0.75, 0.25, 0.276], ["S", "2c", 0.25, 0.25, 0.9158]], "relaxed_in": "r²SCAN", "starting_structure": "a calculated one from the Materials Cloud three-dimensional crystals database, as copied in the data set Massive Atomic Diversity"}, "values": {"net_doping_per_cm3": [1e+18, 1e+19, 1e+20, 1e+21], "seebeck_coefficient_microvolt_per_K": {"300 K": [603, 406, 214, 46], "600 K": [673, 474, 277, 87], "900 K": [684, 511, 314, 122]}, "seebeck_coefficient_with_scattering_by_density_of_states_microvolt_per_K": {"300 K": [565, 368, 184, 34], "600 K": [647, 449, 253, 64], "900 K": [310, 478, 285, 88]}, "seebeck_coefficient_by_axis_microvolt_per_K": {"a": {"300 K": [603, 406, 214, 46], "600 K": [673, 474, 277, 87], "900 K": [690, 511, 314, 122]}, "c": {"300 K": [650, 452, 256, 61], "600 K": [707, 514, 315, 123], "900 K": [-815, 409, 384, 212]}}, "conductivity_over_relaxation_time_1e18_per_ohm_m_s": {"300 K": [0.017, 0.17, 1.6, 15], "600 K": [0.016, 0.16, 1.6, 14], "900 K": [0.014, 0.14, 1.4, 12]}, "conductivity_over_relaxation_time_by_axis_1e18_per_ohm_m_s": {"a": {"300 K": [0.025, 0.25, 2.5, 23], "600 K": [0.024, 0.24, 2.3, 21], "900 K": [0.022, 0.21, 2.1, 18]}, "c": {"300 K": [9.2e-06, 9.3e-05, 0.001, 0.015], "600 K": [1.2e-05, 0.00012, 0.0013, 0.014], "900 K": [0.00017, 0.00016, 0.0014, 0.016]}}, "undoped_seebeck_coefficient_microvolt_per_K": {"600 K": -716, "900 K": -490}, "undoped_seebeck_coefficient_with_scattering_by_density_of_states_microvolt_per_K": {"600 K": -982, "900 K": -659}, "undoped_seebeck_coefficient_by_axis_microvolt_per_K": {"a": {"600 K": -624, "900 K": -436}, "c": {"600 K": -1040, "900 K": -701}}, "undoped_conductivity_over_relaxation_time_1e18_per_ohm_m_s": {"600 K": 6.8e-05, "900 K": 0.0051}, "undoped_conductivity_over_relaxation_time_by_axis_1e18_per_ohm_m_s": {"a": {"600 K": 7.9e-05, "900 K": 0.0061}, "c": {"600 K": 4.6e-05, "900 K": 0.0032}}, "undoped_carriers_of_each_sign_per_cm3": {"600 K": 620000000000000.0, "900 K": 5e+16}, "fermi_level_below_the_valence_band_top_eV": {"300 K": [-0.12, -0.06, 0.01, 0.15], "600 K": [-0.29, -0.17, -0.04, 0.14], "900 K": [-0.48, -0.3, -0.11, 0.12]}, "conductivity_mass_in_electron_masses": {"300 K": [1.7, 1.7, 1.7, 1.9], "600 K": [1.8, 1.8, 1.8, 2.0], "900 K": [2.0, 2.0, 2.0, 2.3]}, "seebeck_mass_in_electron_masses": {"300 K": [2.3, 2.3, 2.3, 1.6], "600 K": [2.0, 2.0, 2.0, 1.5], "900 K": [1.8, 1.8, 1.8, 1.5]}, "highest_power_factor_over_relaxation_time_1e10_W_per_m_K2_s": {"300 K": 8.4, "600 K": 16, "900 K": 21}, "doping_at_that_power_factor_per_cm3": {"300 K": 2e+20, "600 K": 3e+20, "900 K": 5e+20}, "seebeck_coefficient_at_that_power_factor_microvolt_per_K": {"300 K": 154, "600 K": 173, "900 K": 177}, "gap_of_these_bands_eV": 1.18}, "ground_state": {"method": "r²SCAN", "program": "dft", "energy_above_hull_meV_per_atom": 68, "magnetic_order": "none"}, "notes_on_the_results": {"notes": ["The undoped crystal's own electrons and holes change the coefficient by 10 μV/K or more up to 10¹⁸ per cm³ at 900 K, and the second set's often at heavier doping and lower temperature too. Those values hang on the gap, and on giving electrons and holes the same relaxation time. r²SCAN usually makes a gap too narrow. HSE06 gives these bands a gap of 2.00 eV.", "The bands have a gap of 1.18 eV, against a gap of 1.20 eV without spin–orbit coupling.", "The sums count the calculated bands' states within 1.2 eV of the band edges, with BoltzTraP2's limit on the Fermi function's argument (fd._FD_XMAX) set to 60. For the second set, our script finds the mean squared velocity at each energy in bins of 0.005 meV, on up to eight randomly shifted k-meshes.", "BoltzTraP2 interpolated the bands from 160 k-points that symmetry leaves distinct, and misses further points near the edges by about 1 meV. The crystal's lattice planes lie up to 15.5 Å apart, so each k-point near a band edge was put on a line of 12 across the zone, at right angles to those planes. As a check, the sums were repeated with lines of half as many, and with a Fourier series that is smoother from one line to the next, each time with other random shifts. That changes the given tables of Seebeck coefficients and conductivities by 3% or less, with a coefficient's size taken as at least 86 μV/K and at most 500.", "The undoped values hang on the gap, and the coefficient above all on the assumption that electrons and holes have the same relaxation time. At 600 and 900 K they hold only for a perfect crystal, since a real one's defects can outnumber so few carriers. At 300 K so few carriers cross the gap that they aren't given.", "The values without an axis are for grains of all orientations side by side. It can conduct under 5% as well along c as it does at best, so the coefficient there is of little use, and a few carriers of the other sign can set it."]}, "run_times": {"this_property": ["r²SCAN+SOC single point with band energies, 3 runs (16 atoms, 32 k-points): from 13 s (bands at 10 k-points) to 34 s (bands at 62 k-points) on 16 vCPUs (AMD EPYC), summing to 66 s.", "r²SCAN+SOC single point with band energies (16 atoms, 32 k-points, bands at 88 k-points): 3.7 min on 4 vCPUs (Intel Xeon).", "BoltzTraP2, band interpolation and Boltzmann transport, 3 runs (16 atoms, 6 bands): from 4 s (103 irreducible k-points) to 6 s (160 irreducible k-points) on 4 vCPUs (AMD EPYC), summing to 14 s.", "Together these used 33 vCPU-minutes."]}}